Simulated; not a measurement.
{"formula": "Mg3HgS4", "space_group": "P-43m", "property": "point defect", "of": {"defect": "S vacancy"}, "method": {"name": "r²SCAN supercell at one k-point, searched from several starting structures in PBEsol, corrected for its size, and set against HSE06's band edges", "program": "VASP 6.6.1, with our DFT code for the band edges and the permittivity, and pydefect 0.10.1 for the correction", "known_error": "Seven anion vacancies' levels were 0.6 eV from measured ones on average; formation energies were 0.5 eV off for Schottky and Frenkel pairs, nearly all in halides, and a like calculation of neutral oxygen vacancies was 0.8 eV off."}, "notes": ["Charges from +2 to 0 were calculated, in a supercell of 48 atoms whose images lie 9.9 Å apart. There, at one mean-value k-point, away from Γ, VASP relaxed eight defect structures with PBEsol, and then, with r²SCAN, the best at each charge that the defect held. A relaxation stops, often at its first step in the second functional, once it is predicted to gain under 4 meV more in the first or 8 meV in the second, and that gain is counted. One that runs out of steps may have up to 50 meV left. The size correction (after Kumagai and Oba) uses a static permittivity of 8.5.", "The remaining notes are on the crystal's structure and ground state.", "The gap in r²SCAN is typically 20 to 30% too narrow, by our tests."], "caution": "Some of these results are doubtful; see the notes after them.", "structure": {"cell": {"a": 5.724}, "sites": [["Mg", "3c", 0, 0.5, 0.5], ["Hg", "1a", 0, 0, 0], ["S", "4e", 0.2587, 0.2587, 0.2587]], "relaxed_in": "r²SCAN", "starting_structure": "a calculated one, made by putting other elements into a structure from the Materials Project or the Crystallography Open Database and relaxing it with the learned potential PET-OMat"}, "values": {"host_band_gap_eV": 2.98, "stable_charges": [2, 0], "further_charges_may_be_stable": true, "transition_levels": [{"charges": "+2/0", "above_valence_band_eV": 1.46, "below_conduction_band_eV": 1.52}], "formation_energy_with_fermi_level_at_valence_band_top_eV": {"+2": -0.5, "+1": 1.45, "0": 2.42}, "formation_energy_with_fermi_level_in_mid_gap_eV": 2.42, "growth_for_these_energies": {"favours_the_defect": "most", "chemical_potentials_from_elements_at_0_K_eV": {"S": -0.48}, "in_equilibrium_with": ["the phases into which the crystal would decompose, in its place", "elemental Hg", "solid HgS from the Materials Project"]}, "opposite_growth": {"chemical_potentials_from_elements_at_0_K_eV": {"S": 0.0}, "in_equilibrium_with": ["the phases into which the crystal would decompose, in its place", "elemental S"], "adds_to_formation_energy_eV": 0.48}, "capture_of_a_carrier": {"charge_before": 1, "captures": "hole", "zero_phonon_line_eV": 1.95, "relaxation_energy_eV": 1.42, "mean_phonon_energy_meV": 15, "huang_rhys_factor": 92.6, "classical_barrier_to_nonradiative_capture_eV": 0.05, "emission_peak_if_radiative_eV": null, "emission_width_at_300_K_eV": null}}, "ground_state": {"method": "r²SCAN", "program": "our DFT code", "energy_above_hull_meV_per_atom": 34, "magnetic_order": "none"}, "notes_on_the_results": {"notes": ["Aligned by the mean electrostatic potential, HSE06's valence-band top lies 0.41 eV below r²SCAN's, and its conduction-band bottom 0.17 eV above r²SCAN's, whose gap is 2.40 eV with the supercell's settings. These values leave out spin–orbit coupling, which narrows the ground state's gap by 0.02 eV. Unless it is said below, a deep level stays put while those edges move, so its depth changes by that edge's shift.", "The level (+2/0) takes more than one electron at once (negative U), and there the charge +1 lies 0.49 eV higher.", "At a charge of +2, its 3 nearest Mg (at first 2.45 Å away) move about 0.6 Å outwards, and its nearest Hg (at first 2.57 Å away) moves about 0.6 Å outwards. At a charge of 0, one Hg atom nearby moves 1.2 Å towards the site, and then has 3 S at 2.96 Å and 3 Mg at 3.16 Å.", "These energies put the crystal 34 meV per atom above its competing phases of other formulas, so it is taken as level with them, which narrows the chemical potentials' range or fixes them.", "At a charge of +1 the defect can capture a hole from the valence-band top, which frees 1.95 eV. The atoms then move, by 14.5 amu^½ Å in mass-weighted distance, and give 1.42 eV to phonons, so the emission peaks at 0.53 eV. Of that relaxation, 0.15 eV is the correction for the cell's size, mostly for the ions' polarisation beyond it. The motion and its forces are only those within the cell. By the forces that set off that motion, the phonons' mean energy is 15 meV, and so the Huang–Rhys factor is 93. That makes the band 0.35 eV wide at half its height in the cold, and 0.65 eV at 300 K. The two states' parabolas cross 0.05 eV up, which is the classical barrier to capture without light. Any error in HSE06's gap passes into these energies. This capture is at the level (+2/+1), 1.95 eV above the valence-band top and 1.03 eV below the conduction-band bottom. That isn't among the levels above, since the state at a charge of +1 misses being stable by 0.49 eV where it comes nearest. In that state, with one unpaired electron and 40% of the atoms' spin on one Hg, its 3 nearest Mg (at first 2.45 Å away) move about 0.4 Å outwards, and its nearest Hg (at first 2.57 Å away) moves about 0.45 Å inwards. Stiff modes rule the phonons' mean energy, so the Huang–Rhys factor is a lower bound. By these energies so much of what the capture frees goes to phonons that it would hardly give light, so its peak and width are only for information. The hole is taken from its band's edge, though by this method it first traps itself in this crystal, by 0.22 eV, which would lower the zero-phonon line by as much. In our tests in GaN, this method's emission peaks were 0.15 to 0.9 eV too low.", "No run was made at a negative charge, since the search stops where PBEsol shows no level of the defect's own for more electrons, so such a state isn't ruled out.", "With the Fermi level less than 0.25 eV above the valence-band top its energy is below zero, so it would form until it had pushed the Fermi level back.", "Only the nearest neighbours are listed, so longer bonds may be left out. HSE06 often makes so wide a gap too narrow, by a few tenths of an eV or, in the widest, by over 2 eV, so levels may lie further from one edge or both than is given, and one just inside the true gap may be missed. The edges' error also passes into the formation energies of charged states, and of those with a shallow or localised carrier.", "Another form of this crystal is 4 meV per atom lower, so this one may be unstable to a distortion that this supercell can't hold."]}, "run_times": {"this_property": ["Our DFT code, r²SCAN single point (8 atoms, 54 k-points): 3 s on 4 vCPUs (AMD EPYC 9R45).", "Our DFT code, HSE06 single point with band energies (8 atoms, 54 k-points, bands at 2 k-points): 20 s on 16 vCPUs (AMD EPYC).", "Our DFT code, r²SCAN single point with band energies (8 atoms, 5×5×5 k-mesh, bands at 4 k-points): 5 s on 4 vCPUs (Intel Xeon 6975P-C).", "Our DFT code, r²SCAN DFPT Γ-point phonons, permittivity and Born charges with their ground state (8 atoms, 5×5×5 k-mesh, further k-points of its own for the field's response): 23 s on 16 vCPUs (AMD EPYC).", "pydefect, finite-size charge corrections, 9 runs: 2 s each on 4 vCPUs, summing to 18 s.", "Its runs, timed or not, include those on the perfect crystal, and any on an element, but not those behind its hull of competing phases."]}}